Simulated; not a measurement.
{"material": "amorphous B₀.₉P₀.₁O₁.₆ on Ge₇Sn", "family": "amorphous insulators on silicon, germanium and other cubic channels", "design": {"channel": "Ge7Sn", "host": "B", "guest": "P", "share": 0.1, "nitrogen": 0}, "what": "one periodic stack of amorphous B₀.₉P₀.₁O₁.₆ and Ge₇Sn(001), with two interfaces", "formula": "Sn12B56Ge76O115P6", "method": "A stack is periodic, with two abrupt interfaces on Ge₇Sn(001), and has no native oxide, interlayer, hydrogen or fixed charge. The insulator has just enough extra anions to take the electrons of the faces' cut bonds. The channel is an unstrained, ordered cell of eight atoms, and not a random alloy. The insulator was melted and quenched between the faces by the learned potential PET-MAD, with every mass set to 25 u, under restraints that keep the channel whole, its back bonds free of anions, the anions apart and the film unpolarised. Then r²SCAN relaxed it for up to about eight steps at one k-point, with the channel's inner planes held, and lined up the two sides by the potentials at their atoms. The insulator's edges are medians over 5 cells of the glass alone, which PET-MAD quenched and r²SCAN relaxed. They are from PBE0 with 1/ε∞ of exact exchange, in one snapshot of PET-MAD's zero-point and 300 K vibrations. The channel's edges are HSE06's at r²SCAN's lattice, with the valence edge raised as spin–orbit coupling raises r²SCAN's. The code is our DFT code, but for the channel's lattice and spin–orbit shift and the glass's ε∞, which are VASP's.", "check_against_measurements": {"summary": "This method failed its check, against internal photoemission from one group on 12 channels and photoemission from seven groups on silicon. Between channels, a change in the insulator's conduction edge over the channel's valence edge was 0.68 eV off (root mean square), where 0.5 was allowed and predicting no change gives 0.70. A change of insulator was 0.69 eV off for electrons, against 0.64, and 0.87 for holes, against 0.92. Without silica, both were about twice as far off as predicting no change. Against internal photoemission, the conduction edges of insulators other than silica lay 0.5 eV too low on silicon, on average, and 0.5 eV too high on germanium. Barriers for holes were 0.7 eV too high on average, and Al₂O₃'s and HfO₂'s on silicon 0.9 to 2.3 eV too high. Nine of the alloy channels weren't compared, SiGe among them. The channel's gap, which the barrier for electrons subtracts, is unchecked, as are the density, the permittivity and the bonds.", "properties": {}}, "caveats": ["The potential feels no long-range field, and it sets where the ions near the interface end up, and so the interface's dipole. Melting eight pairs again in r²SCAN moved their mean barriers by up to 0.7 eV, and the standard errors leave that out.", "A stack has a gap if r²SCAN gives it over 0.3 eV at its one k-point. The others are averaged in, and the mean is unsound if they are the majority.", "By our own rule, a cell is partly crystallised if its cations' strongest Bragg peak is over half a perfect crystal's. Glassy ones have 0.15 to 0.4 of it, and some lie between.", "The hybrid's gaps of these glasses can miss those of real films by about 2 eV either way. Silica's is 9.9 eV against a measured 8.9 (Afanas'ev and Stesmans, 2000)."], "caution": "Some of these results are doubtful; see the notes after them.", "this_stack": {"electron_barrier_ev": 5.174, "hole_barrier_ev": 5.316, "r2scan_gap_at_one_k_point_ev": 0.59}, "mean_of_all_stacks": {"electron_barrier_ev": 4.741, "hole_barrier_ev": 5.752, "percent_with_a_gap": 70.0}, "partly_crystallised": false, "strongest_bragg_peak_of_the_cations": 0.106, "mean_atom_of_the_channel_faces": {"bonds_to_insulator_anions": 2.062, "bonds_to_insulator_cations": 0.0, "bonds_along_the_face": 0.0, "share_with_under_four_bonds": 0.125}, "largest_force_left_ev_angstrom": 0.1, "quench_ps": 14.1, "structure_from_learned_potential": {"lattice_angstrom": [[11.592, 0.0, 0.0], [0.0, 11.592, 0.0], [0.0, 0.0, 34.592]], "sites_fractional": [["Ge", 0.035, 0.016, 0.4144], ["Ge", 0.2153, 0.2359, 0.4212], ["Ge", 0.0219, 0.4706, 0.4193], ["Ge", 0.2047, 0.7571, 0.4189], ["Ge", 0.5592, 0.0228, 0.4266], ["Ge", 0.7861, 0.3003, 0.4191], ["Ge", 0.471, 0.417, 0.4181], ["Ge", 0.7324, 0.7297, 0.4367], ["Ge", 0.1276, 0.3607, 0.3707], ["Sn", 0.4021, 0.1513, 0.3868], ["Ge", 0.1396, 0.8916, 0.3695], ["Sn", 0.3651, 0.6093, 0.3885], ["Ge", 0.6397, 0.3952, 0.3749], ["Sn", 0.8685, 0.125, 0.3798], ["Ge", 0.6361, 0.863, 0.3826], ["Sn", 0.8939, 0.6338, 0.3833], ["Ge", 0.9957, 0.2454, 0.333], ["Ge", 0.2709, 0.0169, 0.3354], ["Ge", 0.0102, 0.7613, 0.3344], ["Ge", 0.2495, 0.4971, 0.3351], ["Ge", 0.5183, 0.2635, 0.3343], ["Ge", 0.7447, 0.9899, 0.3364], ["Ge", 0.4958, 0.7464, 0.3405], ["Ge", 0.7636, 0.5122, 0.3343], ["Ge", 0.125, 0.125, 0.2946], ["Ge", 0.375, 0.375, 0.2946], ["Ge", 0.125, 0.625, 0.2946], ["Ge", 0.375, 0.875, 0.2946], ["Ge", 0.625, 0.125, 0.2946], ["Ge", 0.875, 0.375, 0.2946], ["Ge", 0.625, 0.625, 0.2946], ["Ge", 0.875, 0.875, 0.2946], ["Ge", 0.0041, 0.9959, 0.2541], ["Ge", 0.2459, 0.2541, 0.2541], ["Ge", 0.0041, 0.4959, 0.2541], ["Ge", 0.2459, 0.7541, 0.2541], ["Ge", 0.5041, 0.9959, 0.2541], ["Ge", 0.7459, 0.2541, 0.2541], ["Ge", 0.5041, 0.4959, 0.2541], ["Ge", 0.7459, 0.7541, 0.2541], ["Ge", 0.125, 0.375, 0.2108], ["Sn", 0.375, 0.125, 0.2108], ["Ge", 0.125, 0.875, 0.2108], ["Sn", 0.375, 0.625, 0.2108], ["Ge", 0.625, 0.375, 0.2108], ["Sn", 0.875, 0.125, 0.2108], ["Ge", 0.625, 0.875, 0.2108], ["Sn", 0.875, 0.625, 0.2108], ["Ge", 0.0041, 0.2541, 0.1676], ["Ge", 0.2459, 0.9959, 0.1676], ["Ge", 0.0041, 0.7541, 0.1676], ["Ge", 0.2459, 0.4959, 0.1676], ["Ge", 0.5041, 0.2541, 0.1676], ["Ge", 0.7459, 0.9959, 0.1676], ["Ge", 0.5041, 0.7541, 0.1676], ["Ge", 0.7459, 0.4959, 0.1676], ["Ge", 0.125, 0.125, 0.1271], ["Ge", 0.375, 0.375, 0.1271], ["Ge", 0.125, 0.625, 0.1271], ["Ge", 0.375, 0.875, 0.1271], ["Ge", 0.625, 0.125, 0.1271], ["Ge", 0.875, 0.375, 0.1271], ["Ge", 0.625, 0.625, 0.1271], ["Ge", 0.875, 0.875, 0.1271], ["Ge", 0.9976, 0.0047, 0.0832], ["Ge", 0.2564, 0.2399, 0.0856], ["Ge", 0.0022, 0.495, 0.0827], ["Ge", 0.2421, 0.7492, 0.0855], ["Ge", 0.5036, 0.9988, 0.0857], ["Ge", 0.7457, 0.2599, 0.0851], ["Ge", 0.4964, 0.5061, 0.0868], ["Ge", 0.756, 0.7411, 0.0859], ["Ge", 0.1417, 0.3671, 0.0445], ["Sn", 0.3816, 0.116, 0.0363], ["Ge", 0.1123, 0.8624, 0.0425], ["Sn", 0.3724, 0.6316, 0.0363], ["Ge", 0.6341, 0.404, 0.0459], ["Sn", 0.8844, 0.1541, 0.0366], ["Ge", 0.6372, 0.8761, 0.0482], ["Sn", 0.8402, 0.5896, 0.0357], ["Ge", 0.0308, 0.2706, 0.9916], ["Ge", 0.2787, 0.9335, 0.003], ["Ge", 0.0254, 0.7528, 0.9807], ["Ge", 0.2789, 0.4571, 0.999], ["Ge", 0.4989, 0.2884, 0.0034], ["Ge", 0.7632, 0.9917, 0.0071], ["Ge", 0.5305, 0.7954, 0.9924], ["Ge", 0.6626, 0.5326, 0.9819], ["O", 0.72, 0.1568, 0.7729], ["O", 0.4678, 0.5581, 0.5267], ["O", 0.697, 0.1592, 0.7046], ["O", 0.8228, 0.1237, 0.5862], ["B", 0.4459, 0.7291, 0.848], ["O", 0.1654, 0.7347, 0.6087], ["P", 0.561, 0.7997, 0.5094], ["B", 0.5597, 0.0212, 0.498], ["O", 0.6768, 0.0966, 0.8557], ["O", 0.2354, 0.8259, 0.6649], ["B", 0.0167, 0.5284, 0.6678], ["B", 0.3142, 0.8942, 0.8688], ["O", 0.8712, 0.3084, 0.8503], ["O", 0.9753, 0.9261, 0.451], ["P", 0.1422, 0.6455, 0.5746], ["B", 0.4236, 0.3342, 0.5769], ["O", 0.7278, 0.1716, 0.9158], ["O", 0.4404, 0.6459, 0.876], ["B", 0.0312, 0.7987, 0.7985], ["O", 0.2442, 0.8368, 0.894], ["O", 0.174, 0.1455, 0.8286], ["B", 0.2188, 0.2364, 0.8096], ["B", 0.8206, 0.812, 0.9521], ["O", 0.1269, 0.4901, 0.4566], ["O", 0.8273, 0.5667, 0.5878], ["O", 0.2443, 0.3186, 0.463], ["B", 0.1649, 0.8368, 0.5312], ["B", 0.4908, 0.331, 0.763], ["O", 0.2805, 0.0293, 0.6715], ["P", 0.0749, 0.4985, 0.9508], ["O", 0.5981, 0.7157, 0.5398], ["B", 0.1957, 0.5381, 0.7116], ["B", 0.6364, 0.4025, 0.8651], ["B", 0.506, 0.6999, 0.7769], ["B", 0.8838, 0.4124, 0.7034], ["B", 0.42, 0.6337, 0.649], ["B", 0.0633, 0.0175, 0.5494], ["O", 0.1019, 0.1909, 0.955], ["O", 0.9274, 0.8533, 0.8082], ["O", 0.2578, 0.4453, 0.6996], ["O", 0.9101, 0.3764, 0.4355], ["B", 0.7317, 0.1523, 0.4848], ["O", 0.5269, 0.8462, 0.9443], ["O", 0.4157, 0.3784, 0.6135], ["O", 0.0787, 0.8994, 0.5465], ["B", 0.713, 0.5605, 0.5976], ["B", 0.4603, 0.3231, 0.6455], ["O", 0.801, 0.7621, 0.7431], ["O", 0.8463, 0.9086, 0.9735], ["O", 0.0651, 0.7104, 0.8213], ["P", 0.9051, 0.9617, 0.8347], ["B", 0.3582, 0.3889, 0.7081], ["O", 0.6145, 0.7782, 0.4685], ["O", 0.7185, 0.4396, 0.8401], ["O", 0.7894, 0.9236, 0.8558], ["O", 0.5381, 0.6403, 0.9961], ["O", 0.1763, 0.2601, 0.7726], ["O", 0.1745, 0.7197, 0.5379], ["O", 0.3954, 0.3774, 0.98], ["O", 0.6636, 0.0651, 0.9738], ["O", 0.6647, 0.5545, 0.5044], ["O", 0.4606, 0.0757, 0.6443], ["B", 0.9335, 0.5951, 0.6008], ["B", 0.4688, 0.5332, 0.8675], ["B", 0.6247, 0.8622, 0.9232], ["O", 0.9648, 0.4243, 0.6752], ["B", 0.2043, 0.8595, 0.9303], ["B", 0.3453, 0.0688, 0.6402], ["O", 0.8075, 0.2048, 0.6478], ["O", 0.0881, 0.8315, 0.7662], ["O", 0.8675, 0.7539, 0.4607], ["O", 0.8976, 0.7242, 0.9525], ["O", 0.6894, 0.5815, 0.4366], ["O", 0.7772, 0.2538, 0.9809], ["O", 0.4033, 0.8384, 0.8511], ["B", 0.2979, 0.6465, 0.7687], ["O", 0.2866, 0.0941, 0.6073], ["O", 0.1278, 0.1186, 0.437], ["B", 0.7603, 0.1382, 0.6192], ["O", 0.2641, 0.6699, 0.806], ["B", 0.6739, 0.1883, 0.8801], ["B", 0.2338, 0.7336, 0.6408], ["B", 0.2643, 0.09, 0.5688], ["O", 0.2899, 0.003, 0.856], ["O", 0.1337, 0.942, 0.7125], ["O", 0.2043, 0.5366, 0.576], ["O", 0.99, 0.4012, 0.9619], ["O", 0.0012, 0.9895, 0.8602], ["O", 0.103, 0.5738, 0.6897], ["O", 0.3776, 0.8001, 0.0039], ["B", 0.9752, 0.3097, 0.8686], ["O", 0.3751, 0.3824, 0.545], ["O", 0.4906, 0.3389, 0.8025], ["O", 0.2994, 0.4947, 0.4936], ["O", 0.7626, 0.9613, 0.7571], ["O", 0.6189, 0.9384, 0.8933], ["O", 0.3201, 0.8167, 0.447], ["B", 0.094, 0.1835, 0.9153], ["O", 0.749, 0.5895, 0.7752], ["O", 0.978, 0.5916, 0.6371], ["B", 0.0887, 0.2094, 0.7554], ["O", 0.6034, 0.7211, 0.7556], ["O", 0.7337, 0.2513, 0.4639], ["B", 0.5725, 0.6071, 0.6437], ["O", 0.3507, 0.0913, 0.5418], ["B", 0.383, 0.4801, 0.5232], ["O", 0.2991, 0.3061, 0.825], ["O", 0.569, 0.2502, 0.9572], ["O", 0.6201, 0.2881, 0.8725], ["O", 0.8624, 0.4234, 0.7926], ["O", 0.4769, 0.9909, 0.4681], ["O", 0.7218, 0.7987, 0.9312], ["O", 0.9576, 0.0593, 0.5399], ["O", 0.4085, 0.3232, 0.6804], ["O", 0.2019, 0.4576, 0.9517], ["B", 0.455, 0.1467, 0.5444], ["O", 0.0675, 0.7404, 0.4445], ["P", 0.1715, 0.9475, 0.6692], ["O", 0.1636, 0.5619, 0.8524], ["O", 0.5583, 0.2572, 0.6414], ["O", 0.8096, 0.3224, 0.7049], ["O", 0.219, 0.6009, 0.744], ["O", 0.6538, 0.0868, 0.6226], ["O", 0.6283, 0.5349, 0.5723], ["O", 0.0019, 0.2303, 0.8956], ["P", 0.6882, 0.1897, 0.9584], ["O", 0.1533, 0.0892, 0.5559], ["B", 0.1646, 0.6481, 0.8259], ["B", 0.6626, 0.1963, 0.7408], ["B", 0.2219, 0.4331, 0.4725], ["B", 0.6343, 0.5283, 0.4685], ["O", 0.0534, 0.3953, 0.8582], ["B", 0.0891, 0.4969, 0.8725], ["O", 0.541, 0.1207, 0.5196], ["O", 0.6663, 0.0573, 0.4691], ["O", 0.1142, 0.7934, 0.9419], ["O", 0.1801, 0.1237, 0.8977], ["B", 0.3958, 0.3721, 0.8238], ["O", 0.9357, 0.9052, 0.726], ["O", 0.5727, 0.2721, 0.743], ["O", 0.4072, 0.6734, 0.7567], ["O", 0.5016, 0.6913, 0.6265], ["O", 0.4025, 0.3896, 0.7449], ["O", 0.7849, 0.1392, 0.5186], ["O", 0.5673, 0.4848, 0.8815], ["B", 0.3311, 0.8343, 0.4859], ["O", 0.2572, 0.942, 0.9525], ["B", 0.8329, 0.8748, 0.7435], ["O", 0.4751, 0.2289, 0.5717], ["B", 0.5874, 0.5797, 0.5365], ["B", 0.7168, 0.6924, 0.7586], ["O", 0.4918, 0.5551, 0.6686], ["O", 0.4274, 0.7942, 0.5052], ["O", 0.5501, 0.4483, 0.4606], ["O", 0.5125, 0.7046, 0.816], ["O", 0.0069, 0.6367, 0.5719], ["B", 0.826, 0.505, 0.766], ["O", 0.3949, 0.4702, 0.8452], ["O", 0.8722, 0.5003, 0.7298], ["O", 0.8688, 0.061, 0.8063], ["B", 0.0481, 0.8935, 0.7349], ["B", 0.9713, 0.8079, 0.4526], ["B", 0.5574, 0.1403, 0.6364], ["O", 0.5943, 0.9233, 0.5214], ["O", 0.049, 0.5365, 0.909], ["B", 0.6966, 0.9864, 0.8689], ["B", 0.7846, 0.0599, 0.7772], ["O", 0.066, 0.5967, 0.9801], ["O", 0.0094, 0.1666, 0.7372], ["O", 0.0851, 0.9716, 0.6397], ["B", 0.2109, 0.0885, 0.8617], ["O", 0.2416, 0.8831, 0.5056], ["B", 0.7734, 0.2273, 0.6847], ["B", 0.8542, 0.1062, 0.5492], ["O", 0.3055, 0.6439, 0.6495], ["O", 0.6822, 0.5788, 0.636], ["B", 0.818, 0.3908, 0.8272]]}, "structure_after_r2scan": {"lattice_angstrom": [[11.592, 0.0, 0.0], [0.0, 11.592, 0.0], [0.0, 0.0, 34.592]], "sites_fractional": [["Ge", 0.0269, 0.0167, 0.4152], ["Ge", 0.2027, 0.2356, 0.423], ["Ge", 0.0014, 0.4636, 0.4207], ["Ge", 0.1942, 0.7481, 0.418], ["Ge", 0.5242, 0.0151, 0.4255], ["Ge", 0.768, 0.2979, 0.4176], ["Ge", 0.459, 0.4135, 0.4221], ["Ge", 0.7042, 0.7443, 0.4388], ["Ge", 0.1184, 0.3633, 0.3712], ["Sn", 0.3856, 0.1533, 0.3844], ["Ge", 0.1365, 0.8927, 0.3714], ["Sn", 0.3605, 0.6042, 0.3894], ["Ge", 0.6253, 0.3995, 0.3762], ["Sn", 0.8629, 0.126, 0.3804], ["Ge", 0.6233, 0.8642, 0.3816], ["Sn", 0.8918, 0.6241, 0.381], ["Ge", 0.9923, 0.244, 0.333], ["Ge", 0.2658, 0.0137, 0.3348], ["Ge", 0.0078, 0.7627, 0.335], ["Ge", 0.2467, 0.4958, 0.3351], ["Ge", 0.5158, 0.263, 0.3343], ["Ge", 0.7423, 0.9896, 0.3365], ["Ge", 0.488, 0.7419, 0.3399], ["Ge", 0.7544, 0.5062, 0.3345], ["Ge", 0.125, 0.125, 0.2946], ["Ge", 0.375, 0.375, 0.2946], ["Ge", 0.125, 0.625, 0.2946], ["Ge", 0.375, 0.875, 0.2946], ["Ge", 0.625, 0.125, 0.2946], ["Ge", 0.875, 0.375, 0.2946], ["Ge", 0.625, 0.625, 0.2946], ["Ge", 0.875, 0.875, 0.2946], ["Ge", 0.0041, 0.9959, 0.2541], ["Ge", 0.2459, 0.2541, 0.2541], ["Ge", 0.0041, 0.4959, 0.2541], ["Ge", 0.2459, 0.7541, 0.2541], ["Ge", 0.5041, 0.9959, 0.2541], ["Ge", 0.7459, 0.2541, 0.2541], ["Ge", 0.5041, 0.4959, 0.2541], ["Ge", 0.7459, 0.7541, 0.2541], ["Ge", 0.125, 0.375, 0.2108], ["Sn", 0.375, 0.125, 0.2108], ["Ge", 0.125, 0.875, 0.2108], ["Sn", 0.375, 0.625, 0.2108], ["Ge", 0.625, 0.375, 0.2108], ["Sn", 0.875, 0.125, 0.2108], ["Ge", 0.625, 0.875, 0.2108], ["Sn", 0.875, 0.625, 0.2108], ["Ge", 0.0041, 0.2541, 0.1676], ["Ge", 0.2459, 0.9959, 0.1676], ["Ge", 0.0041, 0.7541, 0.1676], ["Ge", 0.2459, 0.4959, 0.1676], ["Ge", 0.5041, 0.2541, 0.1676], ["Ge", 0.7459, 0.9959, 0.1676], ["Ge", 0.5041, 0.7541, 0.1676], ["Ge", 0.7459, 0.4959, 0.1676], ["Ge", 0.125, 0.125, 0.1271], ["Ge", 0.375, 0.375, 0.1271], ["Ge", 0.125, 0.625, 0.1271], ["Ge", 0.375, 0.875, 0.1271], ["Ge", 0.625, 0.125, 0.1271], ["Ge", 0.875, 0.375, 0.1271], ["Ge", 0.625, 0.625, 0.1271], ["Ge", 0.875, 0.875, 0.1271], ["Ge", 0.0043, 0.0019, 0.0847], ["Ge", 0.2523, 0.2421, 0.0861], ["Ge", 0.9986, 0.5017, 0.0836], ["Ge", 0.2387, 0.7551, 0.0877], ["Ge", 0.4996, 0.0024, 0.0875], ["Ge", 0.7441, 0.2601, 0.0859], ["Ge", 0.4986, 0.5007, 0.0876], ["Ge", 0.7562, 0.7447, 0.0868], ["Ge", 0.1358, 0.3736, 0.0469], ["Sn", 0.3739, 0.1134, 0.0371], ["Ge", 0.1051, 0.8561, 0.044], ["Sn", 0.3697, 0.6313, 0.0415], ["Ge", 0.6334, 0.3985, 0.046], ["Sn", 0.8858, 0.1505, 0.0399], ["Ge", 0.6371, 0.884, 0.0518], ["Sn", 0.8526, 0.6117, 0.0344], ["Ge", 0.0161, 0.2843, 0.9957], ["Ge", 0.2706, 0.9296, 0.0075], ["Ge", 0.99, 0.7447, 0.9862], ["Ge", 0.2757, 0.4624, 0.0026], ["Ge", 0.494, 0.2842, 0.0084], ["Ge", 0.7583, 0.9962, 0.0092], ["Ge", 0.5298, 0.7986, 0.9987], ["Ge", 0.6627, 0.5385, 0.9902], ["O", 0.6334, 0.1205, 0.7633], ["O", 0.4446, 0.5782, 0.5222], ["O", 0.6413, 0.1423, 0.6954], ["O", 0.7801, 0.1092, 0.5838], ["B", 0.3828, 0.7291, 0.8414], ["O", 0.1347, 0.7129, 0.608], ["P", 0.5327, 0.813, 0.512], ["B", 0.5177, 0.0292, 0.4966], ["O", 0.6201, 0.0952, 0.8549], ["O", 0.1819, 0.7973, 0.6678], ["B", 0.9522, 0.5235, 0.6671], ["B", 0.2468, 0.8874, 0.8689], ["O", 0.8281, 0.3223, 0.8616], ["O", 0.9627, 0.9237, 0.4506], ["P", 0.1055, 0.6278, 0.5732], ["B", 0.3795, 0.34, 0.572], ["O", 0.691, 0.1626, 0.9135], ["O", 0.3809, 0.6381, 0.8666], ["B", 0.9806, 0.7976, 0.7958], ["O", 0.1939, 0.8406, 0.9002], ["O", 0.1145, 0.1602, 0.8362], ["B", 0.165, 0.2457, 0.8162], ["B", 0.8097, 0.8168, 0.9503], ["O", 0.1, 0.4897, 0.4588], ["O", 0.7831, 0.5821, 0.5874], ["O", 0.2262, 0.3238, 0.4642], ["B", 0.1269, 0.8166, 0.5284], ["B", 0.4232, 0.2995, 0.7526], ["O", 0.2328, 0.0014, 0.6642], ["P", 0.0785, 0.5046, 0.9517], ["O", 0.5738, 0.7307, 0.5425], ["B", 0.1289, 0.5199, 0.7109], ["B", 0.5792, 0.3967, 0.8677], ["B", 0.4556, 0.692, 0.7718], ["B", 0.8169, 0.4011, 0.7023], ["B", 0.3756, 0.6089, 0.6519], ["B", 0.0098, 0.9907, 0.543], ["O", 0.0775, 0.1954, 0.9593], ["O", 0.875, 0.8479, 0.8052], ["O", 0.1754, 0.4192, 0.6982], ["O", 0.891, 0.371, 0.4373], ["B", 0.6964, 0.1524, 0.4822], ["O", 0.5264, 0.8348, 0.9496], ["O", 0.3691, 0.3849, 0.6085], ["O", 0.033, 0.8737, 0.5412], ["B", 0.671, 0.5649, 0.5979], ["B", 0.3957, 0.3182, 0.6401], ["O", 0.7572, 0.7359, 0.7398], ["O", 0.8347, 0.8937, 0.9803], ["O", 0.0195, 0.7134, 0.8197], ["P", 0.8372, 0.9605, 0.8272], ["B", 0.2785, 0.363, 0.702], ["O", 0.5883, 0.7912, 0.4715], ["O", 0.6677, 0.4364, 0.8456], ["O", 0.7214, 0.9172, 0.8468], ["O", 0.5351, 0.6447, 0.0054], ["O", 0.1108, 0.2862, 0.7828], ["O", 0.145, 0.7017, 0.5376], ["O", 0.3896, 0.3755, 0.9868], ["O", 0.6573, 0.0608, 0.9748], ["O", 0.6458, 0.5736, 0.5057], ["O", 0.4038, 0.0658, 0.6349], ["B", 0.8926, 0.5975, 0.599], ["B", 0.4163, 0.5282, 0.8579], ["B", 0.6084, 0.8669, 0.9236], ["O", 0.8865, 0.4268, 0.6719], ["B", 0.1729, 0.8706, 0.9379], ["B", 0.2895, 0.0474, 0.6317], ["O", 0.7454, 0.21, 0.6407], ["O", 0.0365, 0.8293, 0.7631], ["O", 0.8526, 0.7493, 0.4538], ["O", 0.881, 0.7255, 0.9478], ["O", 0.6727, 0.5946, 0.4377], ["O", 0.7725, 0.248, 0.9755], ["O", 0.3312, 0.8323, 0.8486], ["B", 0.2493, 0.6355, 0.7636], ["O", 0.2239, 0.066, 0.6], ["O", 0.115, 0.1201, 0.4398], ["B", 0.7045, 0.1376, 0.6122], ["O", 0.2144, 0.6707, 0.7998], ["B", 0.6245, 0.1832, 0.8807], ["B", 0.1915, 0.7081, 0.6422], ["B", 0.2066, 0.0735, 0.5611], ["O", 0.2114, 0.9905, 0.853], ["O", 0.0808, 0.9353, 0.7081], ["O", 0.1586, 0.5144, 0.575], ["O", 0.9853, 0.418, 0.9652], ["O", 0.9239, 0.0073, 0.8533], ["O", 0.0321, 0.5616, 0.6933], ["O", 0.3791, 0.808, 0.0113], ["B", 0.9369, 0.3123, 0.8761], ["O", 0.3603, 0.3965, 0.5388], ["O", 0.4385, 0.3118, 0.7916], ["O", 0.2796, 0.5087, 0.4894], ["O", 0.7024, 0.9327, 0.7475], ["O", 0.5727, 0.9344, 0.8933], ["O", 0.306, 0.7955, 0.4499], ["B", 0.0526, 0.1787, 0.9209], ["O", 0.6997, 0.5735, 0.7762], ["O", 0.9376, 0.5901, 0.6352], ["B", 0.0226, 0.2467, 0.7631], ["O", 0.5574, 0.7007, 0.7517], ["O", 0.7078, 0.25, 0.4616], ["B", 0.5283, 0.5878, 0.645], ["O", 0.2951, 0.0859, 0.5352], ["B", 0.3645, 0.4958, 0.518], ["O", 0.2641, 0.2962, 0.8274], ["O", 0.5558, 0.2447, 0.9613], ["O", 0.5668, 0.2828, 0.8762], ["O", 0.8207, 0.4227, 0.8009], ["O", 0.4394, 0.9889, 0.4669], ["O", 0.7201, 0.8328, 0.9257], ["O", 0.8993, 0.0239, 0.5367], ["O", 0.3243, 0.3095, 0.671], ["O", 0.2008, 0.4525, 0.955], ["B", 0.3955, 0.1469, 0.5396], ["O", 0.0533, 0.7363, 0.4422], ["P", 0.1226, 0.9215, 0.6651], ["O", 0.1186, 0.5543, 0.8444], ["O", 0.493, 0.2508, 0.6389], ["O", 0.7363, 0.3163, 0.7006], ["O", 0.1704, 0.5822, 0.7412], ["O", 0.5951, 0.0923, 0.6128], ["O", 0.5867, 0.5441, 0.5722], ["O", 0.9615, 0.2329, 0.9033], ["P", 0.6746, 0.1853, 0.9575], ["O", 0.096, 0.0685, 0.5478], ["B", 0.117, 0.6465, 0.8204], ["B", 0.5898, 0.1675, 0.7301], ["B", 0.2015, 0.4387, 0.4714], ["B", 0.6202, 0.5396, 0.4698], ["O", 0.0206, 0.3882, 0.8632], ["B", 0.0638, 0.4927, 0.8716], ["O", 0.4877, 0.1294, 0.5165], ["O", 0.6243, 0.0627, 0.4676], ["O", 0.0744, 0.8382, 0.9558], ["O", 0.1207, 0.1004, 0.9023], ["B", 0.3557, 0.3602, 0.8149], ["O", 0.8839, 0.8861, 0.7206], ["O", 0.4958, 0.2381, 0.73], ["O", 0.3597, 0.6565, 0.7515], ["O", 0.4546, 0.6748, 0.6311], ["O", 0.3277, 0.3551, 0.738], ["O", 0.7427, 0.1383, 0.5173], ["O", 0.4981, 0.4745, 0.8798], ["B", 0.3038, 0.8247, 0.4877], ["O", 0.2582, 0.9327, 0.9566], ["B", 0.7809, 0.8504, 0.7366], ["O", 0.4034, 0.2246, 0.5692], ["B", 0.5612, 0.5949, 0.5357], ["B", 0.6698, 0.6712, 0.756], ["O", 0.4502, 0.5277, 0.6691], ["O", 0.3993, 0.805, 0.5104], ["O", 0.5436, 0.4526, 0.4631], ["O", 0.4546, 0.7214, 0.8097], ["O", 0.97, 0.6295, 0.5701], ["B", 0.7788, 0.488, 0.7704], ["O", 0.3663, 0.4707, 0.8278], ["O", 0.8226, 0.469, 0.7347], ["O", 0.7957, 0.0476, 0.7954], ["B", 0.9966, 0.8828, 0.7301], ["B", 0.9585, 0.8059, 0.449], ["B", 0.4967, 0.1374, 0.6285], ["O", 0.5601, 0.9391, 0.5227], ["O", 0.0576, 0.538, 0.9091], ["B", 0.6391, 0.9826, 0.8654], ["B", 0.7109, 0.0336, 0.7671], ["O", 0.0808, 0.613, 0.9762], ["O", 0.9434, 0.2124, 0.7431], ["O", 0.0359, 0.9355, 0.6351], ["B", 0.1459, 0.0816, 0.8642], ["O", 0.2055, 0.8661, 0.5045], ["B", 0.7084, 0.2239, 0.6775], ["B", 0.8068, 0.0896, 0.5464], ["O", 0.2607, 0.6182, 0.6536], ["O", 0.6396, 0.5664, 0.6369], ["B", 0.7734, 0.3945, 0.8356]]}, "definitions": "The barrier for holes is the channel's valence edge less the insulator's, and that for electrons is the insulator's conduction edge less the channel's. By our own rule, the glass's valence edge passes over one filled level for every 20 anions, which in oxides usually puts it 0.2 to 0.7 eV under the highest, and with nitrogen can put it further. Its conduction edge passes over up to as many empty levels that are spread over fewer than ten atoms.", "notes_on_the_results": {"caveats": ["The channel has next to no gap in this calculation, and any that the real one has would lower the barrier for electrons."]}, "run_times": ["r²SCAN and HSE06 on the channel's crystal in our DFT code (8 atoms): 55 s on 16 vCPUs (Intel Xeon).", "melt, quench and vibrations of the glass with PET-MAD, 6 runs (130 atoms): 2,866 to 3,003 s each on 4 vCPUs (AMD EPYC).", "r²SCAN relaxation of the glass in our DFT code, with no result: 2,467 s on 16 vCPUs (Intel Xeon).", "r²SCAN relaxation of the glass in our DFT code, 5 runs (130 atoms): 525 to 730 s each on 16 vCPUs (AMD EPYC, Intel Xeon).", "levels of the glass in our DFT code, once with HSE06 and twice with dielectric-dependent PBE0, 5 runs (130 atoms): 299 to 601 s each on 16 vCPUs (AMD EPYC, Intel Xeon).", "melt and quench of the insulator on the channel with PET-MAD, 10 runs (265 atoms): 788 to 1,623 s each on 16 vCPUs (AMD EPYC, Intel Xeon).", "r²SCAN relaxation of the stack in our DFT code, 10 runs (265 atoms): 367 to 984 s each on 16 vCPUs (AMD EPYC, Intel Xeon)."]}